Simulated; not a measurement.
{"formula": "Co2VS3", "space_group": "P2_1/m", "property": "Bader charges", "method": {"name": "r²SCAN+rVV10, with Bader's analysis of the density", "program": "our DFT code", "known_error": "In our tests on over 100 crystals, our DFT code's and VASP's mean charges of an element differed by 0.01 e in the median, and by about 0.3 e at most, in perchlorates, where our DFT code's match a calculation with all the electrons."}, "notes": ["Sites are numbered by element in the order of the structure's list, and are given only where an element's atoms differ by 0.05 e or more.", "A Bader charge is not an oxidation state: in a salt it's usually smaller, and in an alloy it also counts how the atoms share the space.", "Our own script averages the atoms' charges, and gives any maximum of the density on a bond between two like atoms of a non-metal or metalloid to those atoms.", "The remaining notes are on the crystal's structure and ground state.", "r²SCAN's large moments can open a gap in a chalcogenide or pnictide of Fe, Co or Ni that is really a metal, as FeSe is, though a real gap may also be over twice as wide.", "r²SCAN+rVV10 can choose the wrong magnetic order, or give one to a crystal that really has none.", "r²SCAN puts the magnetic metals Cr, Fe and Co too low in energy beside many of their compounds, so this crystal's energy above the hull may be too high."], "caution": "The crystal's structure or ground state is in some doubt; see the notes after the results.", "structure": {"cell": {"a": 6.545, "b": 3.435, "c": 9.134, "beta": 98.65}, "sites": [["Co", "2e", 0.0592, 0.25, 0.426], ["Co", "2e", 0.6285, 0.25, 0.0797], ["V", "2e", 0.2189, 0.25, 0.705], ["S", "2e", 0.5462, 0.25, 0.8327], ["S", "2e", 0.7261, 0.25, 0.4829], ["S", "2e", 0.9571, 0.25, 0.1797]], "relaxed_in": "r²SCAN+rVV10", "starting_structure": "a guess, made by putting other elements into a known structure and scaling its cell"}, "values": {"mean_charges_e": {"Co": 0.55, "V": 1.39, "S": -0.83}, "charges_of_unlike_sites_e": {"Co1": 0.46, "Co2": 0.64, "S1": -0.79, "S2": -0.84, "S3": -0.86}, "mean_basin_volumes_Å3": {"Co": 11.3, "V": 9.4, "S": 23.2}}, "ground_state": {"method": "r²SCAN+rVV10", "program": "our DFT code", "energy_above_hull_meV_per_atom": 139, "magnetic_order": "antiferromagnetic"}, "notes_on_the_results": {"notes": ["The remaining notes are on the crystal's structure and ground state.", "Against the structure on which the magnetic orders were first compared, the lowest one's relaxation strains the crystal by up to 1.5% and shifts atoms by up to 0.08 Å."]}, "run_times": {"this_property": ["Our DFT code, r²SCAN+rVV10 single point with Bader charges (24 atoms, 96 k-points, spin-polarised): 70 s on 16 vCPUs (AMD EPYC)."]}}